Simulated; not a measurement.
{"formula": "ZrSiO4", "space_group": "I4_1/amd", "property": "relaxed structure and ground state", "method": {"name": "PBEsol", "program": "VASP 6.6.1", "in_general": "The crystal is relaxed with density functional theory in VASP, a plane-wave PAW code, using PBEsol, a GGA functional, with spin. DFT starts from a learned potential's guess (PET-MAD or PET-OMat) where that lies near the starting structure, and from the starting structure too where the guess goes far. A few collinear magnetic orders are tried wherever a moment survives, and the relaxation keeps the starting symmetry unless such an order lowers it. All this is at 0 K, for perfectly ordered crystals, without zero-point energy, spin–orbit coupling, a Hubbard U or long-range dispersion forces. VASP gives the energies, forces and stresses, and our own optimiser moves the atoms and the cell, with the stress corrected for the finite cutoff."}, "values": {"volume_Å3_per_atom": 10.92, "density_g_per_cm3": 4.65, "formation_energy_eV_per_atom": -3.226, "band_gap_eV": 4.69, "least_direct_gap_eV": 4.94, "magnetic_order": "none"}, "structure": {"origin_choice": 2, "cell": {"a": 6.619, "c": 5.98}, "sites": [["Zr", "4a", 0, 0.75, 0.125], ["Si", "4b", 0, 0.25, 0.375], ["O", "16h", 0, 0.0656, 0.1939]], "relaxed_in": "PBEsol", "starting_structure": "a measured one from the Crystallography Open Database", "before_relaxation": {"space_group": "I4_1/amd", "origin_choice": 2, "cell": {"a": 6.614, "c": 5.985}, "sites": [["Zr", "4a", 0, 0.75, 0.125], ["Si", "4b", 0, 0.25, 0.375], ["O", "16h", 0, 0.0658, 0.1954]]}}, "measured": ["Measured at an unlisted temperature: a = 6.604 Å and c = 5.978 Å (Kolesov et al., European Journal of Mineralogy, 2001; COD 9005518). The relaxed volume is 0.5% larger. In the measured cell, the relaxed fractional coordinates put every atom within 0.01 Å of its measured place.", "The calculation began from the structure of COD 9002555 (Finch et al., American Mineralogist 86, 681, 2001)."], "notes_on_the_results": {"notes": ["Relaxed ZrSiO₄: space group I4_1/amd, 12 atoms in the primitive cell, 10.92 Å³ per atom, 4.65 g/cm³", "Neighbours: Zr has 8 O (4 at 2.13 and 4 at 2.26 Å). Si has 4 O at 1.63 Å [SiO₄ tetrahedron, angles 97 to 116°]. O has 1 Si at 1.63 Å and 2 Zr at 2.13 and 2.26 Å. The shortest Zr–Si distance is 2.99 Å, Zr–Zr 3.63 Å and Si–Si 3.63 Å.", "Formation energy: −3.226 eV per atom, from hcp Zr (space group P6_3/mmc), Si (space group Fd-3m) and O₂ molecules.", "Magnetism: no moments survive from a start with parallel spins.", "Band gap (PBEsol): 4.69 eV, indirect, from Γ to a point near k = (0.42, 0.39, 0.45). The least direct gap is 4.94 eV, at Γ. Here k is in the reciprocal axes of the conventional cell."]}, "run_times": {"this_calculation": ["VASP, PBEsol single point, 2 runs (12 atoms): 24 s (192 k-points) and 28 s (32 k-points, spin-polarised, light settings) on 16 vCPUs.", "The learned potential PET-OMat, finite-difference Hessian to precondition DFT's relaxation (12 atoms): 8 s on 4 vCPUs (AMD EPYC).", "VASP, PBEsol relaxation (12 atoms, 32 k-points, 3 steps): 46 s on 16 vCPUs (Intel Xeon).", "VASP, PBEsol single point with band energies (12 atoms, 4×4×4 k-mesh, bands at 117 k-points): 70 s on 16 vCPUs (AMD EPYC).", "Together these used 45 vCPU-minutes."]}}